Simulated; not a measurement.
{"formula": "CuZn(OH)3Cl", "space_group": "P2_1/m", "property": "Bader charges", "method": {"name": "r²SCAN+U+rVV10 (U = 3 eV on Cu), with Bader's analysis of the density", "program": "our DFT code", "known_error": "In our tests on over 100 crystals, our DFT code's and VASP's mean charges of an element differed by 0.01 e in the median, and by about 0.3 e at most, in perchlorates, where our DFT code's match a calculation with all the electrons."}, "notes": ["A Bader charge is not an oxidation state: in a salt it's usually smaller, and in an alloy it also counts how the atoms share the space.", "Our own script averages the atoms' charges, and gives any maximum of the density on a bond between two like atoms of a non-metal or metalloid to those atoms.", "The remaining notes are on the crystal's structure and ground state.", "In our tests on ten oxides and oxychlorides of divalent Cu, the gap in r²SCAN with a U missed measured ones by 0.4 eV on average, and was from 1.0 too narrow to 0.4 too wide.", "r²SCAN+U+rVV10 can choose the wrong magnetic order, or give one to a crystal that really has none."], "structure": {"cell": {"a": 5.466, "b": 6.338, "c": 5.64, "beta": 91.39}, "sites": [["Cu", "2a", 0, 0, 0], ["Zn", "2e", 0.4888, 0.25, 0.023], ["O", "2e", 0.1381, 0.25, 0.8446], ["O", "4f", 0.3218, 0.5165, 0.1568], ["H", "2e", 0.0994, 0.25, 0.6759], ["H", "4f", 0.3086, 0.5462, 0.3248], ["Cl", "2e", 0.8031, 0.25, 0.3544]], "relaxed_in": "r²SCAN+U+rVV10 (U = 3 eV on Cu)", "starting_structure": "a calculated one from the Materials Project"}, "values": {"mean_charges_e": {"Cu": 1.22, "Zn": 1.39, "O": -1.22, "H": 0.59, "Cl": -0.73}, "mean_basin_volumes_Å3": {"Cu": 9.6, "Zn": 9.4, "O": 13.8, "H": 2.7, "Cl": 28.9}}, "ground_state": {"method": "r²SCAN+U+rVV10", "program": "our DFT code", "energy_above_hull_meV_per_atom": 1, "magnetic_order": "antiferromagnetic"}, "run_times": {"this_property": ["Our DFT code, r²SCAN+U+rVV10 single point with Bader charges (36 atoms, 96 k-points, spin-polarised): 42 s on 16 vCPUs (AMD EPYC)."]}}